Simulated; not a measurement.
{"formula": "TlCeCuS3", "space_group": "Cmcm", "property": "relaxed structure and formation energy", "method": {"name": "r²SCAN", "program": "our DFT code", "known_error": "On compounds other than oxides and halides in our tests, it missed measured formation enthalpies by 0.06 eV per atom and volumes by 1.6% on average. Its competing phases and elements may have used any of our builds. Put on one zero, their energies agreed within 0.13 meV per atom in nine of ten, but about one magnetic run in fifty ended in another state."}, "notes": ["A learned potential took the relaxation's first steps, and DFT finished it. No distortion of lower symmetry was looked for, except any that an order of spins or orbitals brings, so the crystal may be unstable against one.", "The values with spin–orbit coupling rest on a further run, with no atom moved. All the others leave it out. In our tests on six compounds, our DFT code and VASP differed by 0.01 eV per atom on average in the coupling's effect on the formation energy.", "The hull is built from a list of measured and predicted phases of these elements, in the same method. Most of those were relaxed by a learned potential and then loosely by DFT, which in a few left the potential's cell as it was.", "In our tests the cohesive energies of 22 transition metals missed by 0.4 eV per atom on average, and a compound carries its elements' errors in proportion.", "Without spin–orbit coupling, which lowers free atoms of Tl, Pb, Bi and Po, the cohesive energy is too high.", "A label such as S1 counts that element's sites, in the structure's order.", "The formation energy is relative to hcp Tl, fcc Ce, fcc Cu and orthorhombic S₈.", "Our list of phases has no other structure of this formula, so none was compared.", "r²SCAN leaves the 4f electron of trivalent Ce at the Fermi level, which can make an insulator a metal. A partly filled 4f shell has several states in r²SCAN, and a calculation can end in one that is up to 0.1 eV per atom above the lowest.", "r²SCAN puts Cu's and Ag's filled d levels too high, so such a compound's gap is typically 0.6 to 1.1 eV too narrow, and can close.", "With spin–orbit coupling a gap in r²SCAN is usually too narrow, so it needn't be nearer the real one than the gap without."], "caution": "Some of these results are doubtful; see the notes after them.", "structure": {"cell": {"a": 4.007, "b": 13.934, "c": 10.449}, "sites": [["Tl", "4c", 0, 0.2552, 0.25], ["Ce", "4a", 0, 0, 0], ["Cu", "4c", 0, 0.5343, 0.25], ["S", "4c", 0, 0.9405, 0.25], ["S", "8f", 0, 0.3762, 0.5662]], "relaxed_in": "r²SCAN", "before_relaxation": {"source": "a calculated one from the Alexandria database", "space_group": "Cmcm", "cell": {"a": 4.026, "b": 14.001, "c": 10.479}, "sites": [["Tl", "4c", 0, 0.2551, 0.25], ["Ce", "4a", 0, 0, 0], ["Cu", "4c", 0, 0.5357, 0.25], ["S", "4c", 0, 0.9411, 0.25], ["S", "8f", 0, 0.3761, 0.5649]]}}, "values": {"formation_energy_eV_per_atom": -1.293, "energy_above_hull_meV_per_atom": 0, "cohesive_energy_eV_per_atom": 4.43, "band_gap_eV": 0.76, "gap_is_direct": true, "least_direct_gap_eV": 0.76, "density_g_per_cm3": 5.74, "volume_Å3_per_atom": 24.31, "magnetic_order": "none", "formation_energy_with_spin_orbit_eV_per_atom": -1.267, "band_gap_with_spin_orbit_eV": 0.66, "least_direct_gap_with_spin_orbit_eV": 0.67, "dimensions_of_bonding": 3, "is_polar": false, "nearest_neighbours_Å": {"Cu–S": 2.29, "Ce–S": 2.73, "Tl–S": 3.27}, "neighbours": {"Tl": "8 S (2 at 3.27, 4 at 3.32 and 2 at 3.71 Å) and 2 Cu at 3.67 Å [1 more S at 4.39 Å]", "Ce": "6 S (4 at 2.73 and 2 at 2.74 Å) and 4 Cu at 3.33 Å [CeS₆ octahedron, angles 86 to 94°]", "Cu": "4 S (2 at 2.29 and 2 at 2.39 Å) and 4 Ce at 3.33 Å [CuS₄ tetrahedron, angles 107 to 114°]", "S1": "2 Cu at 2.39 Å (114° apart), 2 Ce at 2.74 Å and 2 Tl at 3.27 Å", "S2": "1 Cu at 2.29 Å, 2 Ce at 2.73 Å and 3 Tl (2 at 3.32 and 1 at 3.71 Å)"}, "lowest_mixture_of_other_formulas": [{"formula": "Tl2CeCu2S4", "space_group": "C2/m", "share_of_atoms": 0.7, "formation_energy_eV_per_atom": -0.991, "structure_is_from": "Alexandria"}, {"formula": "Ce3S5", "space_group": "Pnma", "share_of_atoms": 0.133, "formation_energy_eV_per_atom": -2.314, "structure_is_by_analogy": true}, {"formula": "TlCe2S6", "space_group": "Immm", "share_of_atoms": 0.1, "formation_energy_eV_per_atom": -1.51, "structure_is_by_analogy": true}, {"formula": "Ce3Cu2S7", "space_group": "P6_3", "share_of_atoms": 0.067, "formation_energy_eV_per_atom": -1.651, "structure_is_by_analogy": true}], "energy_above_that_mixture_meV_per_atom": -30}, "notes_on_the_results": {"notes": ["Through its 8 S, Tl shares faces with 2 Tl, edges with 4 Tl, 6 Ce and 3 Cu, and corners with 4 Ce and 4 Cu. Through its 6 S, Ce shares edges with 6 Tl, 2 Ce and 4 Cu, and corners with 4 Tl and 2 Ce (Ce–S–Ce 145°). Through its 4 S, Cu shares edges with 3 Tl and 4 Ce, and corners with 4 Tl and 2 Cu (Cu–S–Cu 114°).", "The relaxed crystal is itself among the listed phases, one from Alexandria.", "No moments survive from a start with parallel spins.", "The band gap is direct, at a point near k = (0, 0.44, 0). The valence bands are as high at Γ, to within 0.01 eV. The conduction bands are as low at Γ, to within 0.01 eV. Here k is in the reciprocal axes of the conventional cell.", "Its Ce comes out tetravalent, with no moment, which is doubtful in a compound without N, O, F or Cl: in our tests Ce was trivalent in all 30 such compounds that had a gap and a measured structure, though most of their formulas ask for that. So the real crystal, if it exists, may have moments on Ce, and then a narrower gap or none, whatever the method's usual error."]}, "run_times": {"relaxation_and_ground_state": ["The learned potential PET-MAD, first guess at the structure, which DFT may not use (12 atoms): 13 s on 4 vCPUs (AMD EPYC).", "Our DFT code, r²SCAN single point, 3 runs (12 atoms): from 16 s (48 k-points) to 38 s (192 k-points) on 4 vCPUs (Intel Xeon), summing to 81 s.", "Our DFT code, r²SCAN relaxation, 2 runs (12 atoms): 6 s (144 k-points, 2 steps) and 8 s (80 k-points, 5 steps) on 16 vCPUs (AMD EPYC).", "Our DFT code, r²SCAN single point with band energies (12 atoms, 96 k-points, bands at 100 k-points): 12 s on 16 vCPUs (AMD EPYC).", "Our DFT code, r²SCAN single point with band energies (12 atoms, 96 k-points, bands at 11 k-points): 21 s on 4 vCPUs (Intel Xeon).", "Our DFT code, r²SCAN+SOC single point with band energies, 2 runs (12 atoms, 48 k-points): 7 s (bands at 11 k-points) and 17 s (with a search for the band edges over many further k-points) on 16 vCPUs.", "Together these used 21 vCPU-minutes."]}}